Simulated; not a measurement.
{"formula": "CaPd2Sn3", "space_group": "C2/m", "property": "electric field gradients and quadrupole couplings", "method": {"name": "r²SCAN", "program": "our DFT code", "known_error": "In our tests on 74 crystals, 83 quadrupole couplings of various elements lay typically 10% from the measured ones, and within 25% four times in five, though small ones can be far off."}, "notes": ["The gradients are for atoms at rest. Vzz is the tensor's principal value of largest size. A coupling is the size of eQVzz/h, for the isotope's tabulated quadrupole moment Q (Stone, IAEA, INDC(NDS)-0833, 2021). A site's number counts its element's sites in the structure's order.", "Spin–orbit coupling is left out, which can move the gradients at and beside Sn. In our tests it moved some heavy elements' by next to nothing, and Bi's in Bi₂Se₃ by over half."], "caution": "Some of these results are doubtful; see the notes after them.", "values": {"sites": {"Ca1": {"Vzz_1e21_V_per_m2": 1.31, "asymmetry": 0.82, "Vzz_axis": "at 59° to its shortest bond (to Pd)", "isotope": "43Ca", "quadrupole_coupling_size_MHz": 1.29, "highest_NQR_line_MHz": 0.257}, "Ca2": {"Vzz_1e21_V_per_m2": 1.05, "asymmetry": 0.39, "Vzz_axis": "at 71° to its shortest bond (to Sn)", "isotope": "43Ca", "quadrupole_coupling_size_MHz": 1.03, "highest_NQR_line_MHz": 0.218}, "Pd1": {"Vzz_1e21_V_per_m2": 3.29, "asymmetry": 0.12, "isotope": "105Pd", "quadrupole_coupling_size_MHz": 52.5, "highest_NQR_line_MHz": 15.7}, "Pd2": {"Vzz_1e21_V_per_m2": 0.91, "asymmetry": 0.79, "isotope": "105Pd", "quadrupole_coupling_size_MHz": 14.6, "highest_NQR_line_MHz": 4.0}, "Pd3": {"Vzz_1e21_V_per_m2": -3.2, "asymmetry": 0.45, "isotope": "105Pd", "quadrupole_coupling_size_MHz": 51.1, "highest_NQR_line_MHz": 14.8}, "Sn1": {"Vzz_1e21_V_per_m2": -17.9, "asymmetry": 0.37}, "Sn2": {"Vzz_1e21_V_per_m2": 12.5, "asymmetry": 0.01}, "Sn3": {"Vzz_1e21_V_per_m2": -8.92, "asymmetry": 0.5}, "Sn4": {"Vzz_1e21_V_per_m2": 5.03, "asymmetry": 0.18}, "Sn5": {"Vzz_1e21_V_per_m2": 10.1, "asymmetry": 0.24}}}, "structure": {"cell": {"a": 17.712, "b": 4.386, "c": 11.266, "beta": 110.8}, "sites": [["Ca", "2a", 0, 0, 0], ["Ca", "4i", 0.1593, 0, 0.6995], ["Pd", "4i", 0.1963, 0, 0.1262], ["Pd", "4i", 0.3635, 0, 0.5573], ["Pd", "4i", 0.4735, 0, 0.2099], ["Sn", "2d", 0, 0.5, 0.5], ["Sn", "4i", 0.0352, 0, 0.3415], ["Sn", "4i", 0.2168, 0, 0.3798], ["Sn", "4i", 0.3221, 0, 0.0434], ["Sn", "4i", 0.3782, 0, 0.8158]], "relaxed_in": "r²SCAN", "starting_structure": "a guess, made by putting other elements into a known structure and scaling its cell"}, "ground_state": {"method": "r²SCAN", "program": "our DFT code", "energy_above_hull_meV_per_atom": 81, "magnetic_order": "none"}, "notes_on_the_results": {"notes": ["The gradient at Pd1, Pd2 and Pd3 is what is left of large parts that cancel. In our repeats of gradients over 0.3 × 10²¹ V/m² that passed our other checks, our DFT code's and VASP's sizes differed by over a quarter at 3 of 36 sites of Pd and 12 of 55 of Pt.", "At Pd1, Pd2, Pd3, Sn1, Sn2, Sn3, Sn4 and Sn5, a coarser mesh of k-points may change the gradient by up to a quarter, or by 0.04 × 10²¹ V/m² where it is small.", "Where the asymmetry is near 1, Vzz's sign and axis say little.", "The remaining notes are on the crystal's structure and ground state.", "The crystal's relaxation moved far from the starting structure."]}, "run_times": {"this_property": ["Our DFT code, r²SCAN single point with electric field gradients, 2 runs (18 atoms): 32 s (480 k-points) and 33 s (240 k-points) on 16 vCPUs."]}}